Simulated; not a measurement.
{"formula": "CaAg6F8", "space_group": "R-3", "property": "Seebeck coefficient against doping and temperature", "of": {"carriers": "electrons"}, "method": {"name": "Boltzmann equation at a constant relaxation time, on HSE06's bands with spin–orbit coupling, as our own script fitted them to its levels and r²SCAN's", "program": "The DFT code and BoltzTraP2 26.3.1", "known_error": "In our only tests with gaps over 1 eV in r²SCAN, on three oxides and TiCoSb, whose gaps reach 2.2 eV, it fell short of all 14 measured coefficients, typically by a third."}, "notes": ["BoltzTraP2 interpolated the bands from 81 k-points that symmetry leaves distinct, and misses further points near the edges by about 1 meV.", "Each mass is that of one parabolic band with as many electrons and the same conductivity or Seebeck coefficient.", "The values without an axis are for grains of all orientations side by side.", "While one sign of carrier conducts, the coefficient depends on how the relaxation time changes with energy, and not on its length. The second set of values has scattering in proportion to the density of states, which in doped crystals missed measurements by more, nearly always falling short, and sometimes had the wrong sign.", "The highest power factor is sought among the dopings of 10¹⁷ to 10²¹ per cm³ that give the coefficient the carriers' own sign, and leave the Fermi level within 0.5 eV of the gap.", "Doping only moves the Fermi level in the static crystal's bands, which is crude at 10²¹ per cm³. Phonon drag and polarons are left out, and whether the crystal can be so doped or so heated isn't calculated.", "The remaining notes are on the crystal's structure and ground state.", "r²SCAN puts Cu's and Ag's filled d levels too high, so such a compound's gap is typically 1 to 2 eV too narrow, and can close."], "caution": "Some of these results are doubtful; see the notes after them.", "values": {"net_doping_per_cm3": [1e+18, 1e+19, 1e+20, 1e+21], "seebeck_coefficient_microvolt_per_K": {"300 K": [-416, -225, -75, null], "600 K": [-507, -311, -134, null], "900 K": [-560, -363, -177, null]}, "seebeck_coefficient_with_scattering_by_density_of_states_microvolt_per_K": {"300 K": [-367, -181, -50, null], "600 K": [-458, -264, -96, null], "900 K": [-510, -314, -134, null]}, "seebeck_coefficient_by_axis_microvolt_per_K": {"a": {"300 K": [-416, -224, -75, null], "600 K": [-507, -311, -134, null], "900 K": [-560, -363, -177, null]}, "c": {"300 K": [-417, -225, -75, null], "600 K": [-507, -311, -134, null], "900 K": [-561, -364, -178, null]}}, "conductivity_over_relaxation_time_1e18_per_ohm_m_s": {"300 K": [0.051, 0.5, 4.9, null], "600 K": [0.049, 0.49, 4.8, null], "900 K": [0.048, 0.48, 4.7, null]}, "conductivity_over_relaxation_time_by_axis_1e18_per_ohm_m_s": {"a": {"300 K": [0.053, 0.53, 5.1, null], "600 K": [0.052, 0.52, 5.1, null], "900 K": [0.051, 0.51, 4.9, null]}, "c": {"300 K": [0.045, 0.45, 4.4, null], "600 K": [0.044, 0.44, 4.3, null], "900 K": [0.043, 0.43, 4.2, null]}}, "fermi_level_above_the_conduction_band_bottom_eV": {"300 K": [-0.06, 0.01, 0.14, null], "600 K": [-0.17, -0.05, 0.12, null], "900 K": [-0.31, -0.13, 0.09, null]}, "conductivity_mass_in_electron_masses": {"300 K": [0.56, 0.56, 0.58, null], "600 K": [0.57, 0.57, 0.59, null], "900 K": [0.59, 0.59, 0.6, null]}, "seebeck_mass_in_electron_masses": {"300 K": [0.55, 0.55, 0.56, null], "600 K": [0.55, 0.56, 0.56, null], "900 K": [0.56, 0.56, 0.56, null]}, "highest_power_factor_over_relaxation_time_1e10_W_per_m_K2_s": {"300 K": 3.1, "600 K": 8.6, "900 K": 15}, "doping_at_that_power_factor_per_cm3": {"300 K": 4e+19, "600 K": 1e+20, "900 K": 2e+20}, "seebeck_coefficient_at_that_power_factor_microvolt_per_K": {"300 K": -130, "600 K": -134, "900 K": -135}, "gap_of_these_bands_eV": 2.36}, "structure": {"cell": {"a": 9.761, "c": 7.941}, "sites": [["Ag", "18f", -0.006, 0.2221, 0.3642], ["Ca", "3a", 0, 0, 0], ["F", "6c", 0, 0, 0.3049], ["F", "18f", 0.0472, 0.8031, 0.1074]], "relaxed_in": "r²SCAN", "starting_structure": "a calculated one from the Alexandria database"}, "ground_state": {"method": "r²SCAN", "program": "dft", "energy_above_hull_meV_per_atom": 63, "magnetic_order": "none"}, "notes_on_the_results": {"notes": ["The bands are r²SCAN's, corrected by a fit to HSE06's own levels at 36 k-points. Near the edges the fit misses a point that is left out of it by about 2 meV, on average.", "The bands have a gap of 2.36 eV, against a gap of 1.05 eV in r²SCAN with spin–orbit coupling.", "Within 0.3 eV of their bottom, the conduction bands have minima at Γ (one valley).", "A null Seebeck coefficient at one doping is where the Fermi level would lie over 0.5 eV beyond the gap, which wasn't calculated."]}, "run_times": {"this_property": ["r²SCAN+SOC single point with band energies, 4 runs (15 atoms, 54 k-points): from 8 s (bands at 19 k-points) to 45 s (bands at 48 k-points) on 16 vCPUs, summing to 83 s.", "Gaussian-process model of a hybrid's correction to the bands, 3 runs: 2 s each on 4 vCPUs (AMD EPYC), summing to 6 s.", "HSE06+SOC single point with band energies, 4 runs (15 atoms, 3×3×3 k-mesh, light settings): from 1.7 min (bands at 6 k-points) to 3.0 min (bands at 9 k-points) on 32 vCPUs (Intel Xeon), summing to 9.0 min.", "BoltzTraP2, band interpolation and Boltzmann transport (15 atoms, 19 bands, 81 irreducible k-points): 13 s on 4 vCPUs (AMD EPYC).", "BoltzTraP2, band interpolation and search for valleys (15 atoms, 19 bands, 81 irreducible k-points): 4 s on 4 vCPUs (AMD EPYC).", "Together these used 5.2 vCPU-hours."]}}